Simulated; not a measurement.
{"formula": "NbV6W5", "space_group": "Immm", "property": "optical response and colour of a metal", "method": {"name": "r²SCAN", "program": "dft", "known_error": "In our tests on 21 metals, its reflectance near 633 nm missed the measured one by 4 percentage points in the median, but by 19 to 28 in copper, TiN and AuAl₂, and in an earlier test by 38 in VN."}, "notes": ["The spectrum is that of independent particles, without local fields or spin–orbit coupling. The free electrons' damping isn't calculated, but taken as 0.1 eV. The transitions between bands are smeared by 0.1 eV, and their lifetimes, which would smooth peaks and dips, are left out.", "A reflectance is a flat surface's at normal incidence, and the colour is that of its mirror reflection in daylight. They and ε are means over polarisations. The film is free-standing and has that mean ε, and the sunlight is AM1.5G. The sphere is far smaller than the wavelength, and a value for a range is a mean over photon energy.", "The lowest plasmon is taken as the first energy at which ε₁ rises through zero with an ε₂ under 2, or under 5 if that zero is sharp. The strongest peak of energy loss can lie far higher. Over 8 eV ε₁ often grazes zero, so the plasmon can be many eV wide, and another zero could have counted. Its energy hasn't been tested against measurement."], "values": {"unscreened_plasma_energy_of_free_electrons_eV": 6.86, "least_unscreened_plasma_energy_over_polarisations_eV": 6.52, "polarisation_of_plasmon_and_onset": "along b", "lowest_plasmon_eV": 11.68, "interband_onset_eV": null, "reflectance_percent": {"450 nm": 56, "550 nm": 56, "633 nm": 55, "650 nm": 55}, "permittivity_at_633_nm": {"ε1": 3.0, "ε2": 25}, "interband_ε2": {"0.5 eV": 37, "0.75 eV": 21, "1 eV": 22, "1.25 eV": 22, "1.5 eV": 23, "2 eV": 25, "3 eV": 21, "5 eV": 23}, "colour_CIELAB": {"L*": 80, "a*": 0, "b*": 1, "C*": 1}, "sunlight_absorbed_by_an_opaque_piece_percent": 35, "daylight_through_a_10_nm_film_percent": 17, "width_of_hyperbolic_range_eV": 0.0, "absorption_of_a_small_sphere_in_water_um2_per_um3": {"400 to 700 nm": 11, "700 to 1350 nm": 5.1}, "mean_interband_ε2_from_800_to_2500_nm": 23}, "structure": {"cell": {"a": 4.352, "b": 6.159, "c": 13.076}, "sites": [["Nb", "2a", 0, 0, 0], ["V", "4h", 0, 0.2462, 0.5], ["V", "8l", 0, 0.2518, 0.1683], ["W", "2d", 0.5, 0, 0.5], ["W", "4i", 0, 0, 0.3332], ["W", "4j", 0.5, 0, 0.1672]], "relaxed_in": "r²SCAN", "starting_structure": "a calculated one from the Alexandria database"}, "ground_state": {"method": "r²SCAN", "program": "dft", "energy_above_hull_meV_per_atom": 38, "magnetic_order": "none"}, "notes_on_the_results": {"notes": ["The free electrons' plasma energy is 6.86 eV (6.5 along a, 7.4 along b and 6.6 along c). The plasmon is given for light polarised along b, where the crystal conducts best. That polarisation's ε₁ first rises through zero at 1.76 eV, but with an ε₂ of 22 that is too damped to count as a plasmon. The lowest zero that is sharp, or has little loss, is the plasmon at 11.68 eV.", "Up to 8 eV, the mean ε₂ of the transitions between bands has a local peak of 26 at 4.9 eV. For light polarised along b, the ε₂ of the transitions between bands is already over 1 at 0.3 eV, the lowest energy that is looked at, so no onset is given. A clear window, in which it stays under 1 just above the plasmon, is looked for only where the plasmon lies under 5 eV.", "Between 0.5 and 5 eV, a small sphere of it in water absorbs with its most prominent peak at 4.44 eV, where its cross-section for each volume is 31 μm² per μm³ and ε is −1.7 + 15i for the polarisation that absorbs most. The sphere's plasmon needs ε₁ near −3.5 and a small ε₂."]}, "run_times": {"this_property": ["r²SCAN single point with independent-particle optics (12 atoms, 320 k-points, 160-point k-mesh for the optics, 198 bands, k·p interpolation between the k-points): 3.3 min on 4 vCPUs (AMD EPYC)."]}}